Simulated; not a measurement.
{"formula": "K3Ge(OH)S3·H2O", "space_group": "P-1", "property": "orbital make-up of the electronic states", "method": {"name": "r²SCAN, with Löwdin's projections of the states", "program": "our DFT code", "known_error": "In our tests on 61 crystals, our DFT code and VASP agreed within 0.05 eV on a centre and 1 point on a share nine times in ten, but another choice of orbitals often changes a share by 10 to 60% of itself, and typically moves a centre by 0.1 eV, or by 0.3 for an early metal's d and 0.7 for a metal's p."}, "notes": ["Our DFT code projects the states on free atoms' orbitals, made orthogonal by Löwdin's method, and our own script averages over energy, so counts and shares are approximate.", "A shell's centre is the mean energy of the middle 80% of its filled states, over all its element's atoms, and its marks are the means around their 10% and 90% points. Its count includes its share of the bonds, so a formally empty shell has one too.", "Energies are from the valence-band top, and states are counted down to −12 eV, or −17 for K 3p and Ge 4s. A shell may have gaps between its marks, so its centre is a mean and needn't be a level. Weight in a distant band can pull a mark far out, and the centre too.", "The shares of the highest filled and the lowest empty state are means over any states that are degenerate with them. Those within 0.3 eV can differ, since a flatter band nearby can outweigh that state.", "The remaining notes are on the crystal's structure and ground state.", "The gap in r²SCAN is typically 20 to 30% too narrow, by our tests."], "caution": "Some of these results are doubtful; see the notes after them.", "structure": {"cell": {"a": 6.683, "b": 7.471, "c": 10.013, "alpha": 87.54, "beta": 82.14, "gamma": 69.63}, "sites": [["K", "2i", 0.1111, 0.3785, 0.2272], ["K", "2i", 0.2524, 0.7367, 0.4432], ["K", "2i", 0.2597, 0.8573, 0.0594], ["Ge", "2i", 0.3062, 0.1111, 0.7253], ["O", "2i", 0.3997, 0.0032, 0.2915], ["O", "2i", 0.4577, 0.5071, 0.2101], ["H", "2i", 0.3556, 0.0796, 0.3751], ["H", "2i", 0.4365, 0.4328, 0.8279], ["H", "2i", 0.4462, 0.6199, 0.7652], ["S", "2i", 0.1645, 0.8863, 0.7432], ["S", "2i", 0.2293, 0.2967, 0.5506], ["S", "2i", 0.2292, 0.271, 0.9148]], "relaxed_in": "r²SCAN", "starting_structure": "a calculated one from the Materials Project"}, "values": {"filled_shells": {"K 3p": {"electrons_per_atom": 6.0, "centre_eV": -12.75, "lower_mark_eV": -13.0, "upper_mark_eV": -12.5}, "Ge 4s": {"electrons_per_atom": 1.0, "centre_eV": -9.16, "lower_mark_eV": -13.0, "upper_mark_eV": -5.3}, "Ge 4p": {"electrons_per_atom": 1.9, "centre_eV": -5.27, "lower_mark_eV": -11.2, "upper_mark_eV": -2.0}, "O 2p": {"electrons_per_atom": 5.0, "centre_eV": -4.42, "lower_mark_eV": -7.9, "upper_mark_eV": -1.8}, "H 1s": {"electrons_per_atom": 0.4, "centre_eV": -7.21, "lower_mark_eV": -8.4, "upper_mark_eV": -3.4}, "S 3p": {"electrons_per_atom": 4.9, "centre_eV": -1.03, "lower_mark_eV": -3.4, "upper_mark_eV": -0.2}}, "shares_within_0.3_eV_of_the_valence_band_top_percent": {"S 3p": 94, "O 2p": 3, "H 1s": 1, "the rest": 2}, "shares_within_0.3_eV_of_the_conduction_band_bottom_percent": {"S 3p": 22, "Ge 4s": 17, "O 2p": 3, "H 1s": 2, "the rest": 56}, "shares_of_the_highest_filled_state_percent": {"S 3p": 96, "O 2p": 2, "H 1s": 1, "the rest": 1}, "shares_of_the_lowest_empty_state_percent": {"S 3p": 16, "Ge 4s": 14, "H 1s": 2, "O 2p": 2, "the rest": 66}}, "ground_state": {"method": "r²SCAN", "program": "our DFT code", "energy_above_hull_meV_per_atom": 0, "magnetic_order": "none"}, "notes_on_the_results": {"notes": ["What a shell has below the lowest energy that is counted, as in the 2s bands of N, O and F, is left out, so its count can be short. That limit may run through a band here, so the marks and centres of Ge 4p may depend on it.", "The highest energy at which K 3p holds most of the states is −12.56 eV, and the next band begins 0.15 eV above that.", "The rest of the states lies in shells that aren't named, such as most elements' outer s, or in no orbital, as between the atoms. At the conduction-band bottom it is so large that the named shells are a poor description. Most metals' empty p shells aren't projected on, so their neighbours' counts and shares take in part of that weight."]}, "run_times": {"this_property": ["Our DFT code, r²SCAN single point with density of states (24 atoms, 48 k-points, 432-point k-mesh for the density of states): 57 s on 16 vCPUs (AMD EPYC)."]}}